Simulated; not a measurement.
{"formula": "Fe4ZnC", "space_group": "C2/c", "property": "plasma frequency and Fermi velocity", "method": {"name": "r²SCAN", "program": "The DFT code and BoltzTraP2 26.3.1", "known_error": "In our tests on 28 metals, its plasma frequencies missed the measured ones by 13% in the median and were mostly too high, most of all in the magnets Fe and FeSn, at 1.7 and 2.6 times the measured."}, "notes": ["BoltzTraP2 interpolated the bands from 3426 irreducible k-points. The sums over the Fermi surface are at 300 K, without spin–orbit coupling. The plasma frequency is Drude's, unscreened. All electrons are taken to have one mean free path λ, which isn't calculated. Correlations that make electrons heavier are left out.", "These are the figures of the magnetic order that is given, and can change much with that order.", "The remaining notes are on the crystal's structure and ground state.", "r²SCAN puts the magnetic metals Cr, Fe and Co too low in energy beside many of their compounds, so one that has been made can seem unstable, most of all where that element is among its competing phases.", "r²SCAN can give a metal moments that are too large, or that the real one lacks, and can choose the wrong order."], "structure": {"cell": {"a": 11.842, "b": 4.66, "c": 4.981, "beta": 106.51}, "sites": [["Fe", "8f", 0.097, 0.0704, 0.9716], ["Fe", "8f", 0.1974, 0.3977, 0.6283], ["Zn", "4e", 0, 0.4259, 0.25], ["C", "4c", 0.25, 0.25, 0]], "relaxed_in": "r²SCAN", "starting_structure": "a calculated one from the Alexandria database"}, "values": {"plasma_frequency_eV": 3.11, "rms_fermi_velocity_1e5_m_per_s": 2.57, "resistivity_times_mean_free_path_1e-16_ohm_m2": 15.9, "lowest_plasma_frequency_eV": 3.08, "highest_plasma_frequency_eV": 3.18, "resistivity_times_mean_free_path_along_best_axis_1e-16_ohm_m2": 14.8, "resistivity_times_mean_free_path_along_worst_axis_1e-16_ohm_m2": 17.2, "spin_polarisation_of_current_percent": 40}, "ground_state": {"method": "r²SCAN", "program": "dft", "energy_above_hull_meV_per_atom": 120, "magnetic_order": "ferromagnetic"}, "notes_on_the_results": {"notes": ["The plasma frequency is 3.18 eV at 28° from [101] and 3.08 across that direction, with a root mean square of 3.11.", "The resistivity times λ is 14.8 × 10⁻¹⁶ Ω m² at 16° from the normal to the ab plane, 16.0 along b and 17.2 at 16° from a, with a harmonic mean of 15.9.", "The mean plasma frequency is 2.61 eV for the majority spin and 1.71 eV for the minority spin, which add in squares. In these sums the two spins have 0.17 and 0.45 states per eV and atom, with root-mean-square velocities of 4.13 and 1.65 × 10⁵ m/s. With one relaxation time, the current's spin polarisation is 40%, in favour of the majority spin."]}, "run_times": {"this_property": ["r²SCAN single point with band energies, 17 runs (12 atoms, 768 k-points, spin-polarised): from 34 s (bands at 236 k-points) to 54 s (bands at 320 k-points) on 16 vCPUs (AMD EPYC), summing to 12 min.", "BoltzTraP2, band interpolation and Boltzmann transport, 3 runs (12 atoms, 12 bands): from 6 s (172 irreducible k-points) to 12 s (1,203 irreducible k-points) on 4 vCPUs (Intel Xeon), summing to 26 s.", "BoltzTraP2, band interpolation and Boltzmann transport (12 atoms, 12 bands, 3,426 irreducible k-points): 52 s on 32 vCPUs (AMD EPYC).", "Together these used 3.8 vCPU-hours."]}}